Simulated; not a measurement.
{"formula": "TaCl3", "space_group": "C2/m", "property": "relaxed structure and ground state", "method": {"name": "revPBE+D3", "program": "dft", "in_general": "The crystal is relaxed with density functional theory in a plane-wave PAW code, using revPBE+D3, with spin. That is revPBE, a GGA functional, with the D3(BJ) correction for dispersion forces. DFT starts from a learned potential's guess (PET-MAD or PET-OMat) where that lies near the starting structure, and from the starting structure too where the guess goes far. A few collinear magnetic orders are tried wherever a moment survives, and the relaxation keeps the starting symmetry unless such an order lowers it. All this is at 0 K, for perfectly ordered crystals, without zero-point energy, spin–orbit coupling or a Hubbard U.", "caveats": ["We have no measured structure of TaCl₃. This layered one is hypothetical, and may not be the solid that was measured."]}, "values": {"volume_Å3_per_atom": 22.38, "density_g_per_cm3": 5.33, "formation_energy_eV_per_atom": -1.259, "band_gap_eV": 0.23, "least_direct_gap_eV": 0.36, "magnetic_order": "none"}, "structure": {"cell": {"a": 6.102, "b": 9.79, "c": 6.261, "beta": 106.77}, "sites": [["Ta", "4g", 0, 0.1348, 0], ["Cl", "4i", 0.2641, 0, 0.2809], ["Cl", "8j", 0.2388, 0.3322, 0.2286]], "relaxed_in": "revPBE+D3", "starting_structure": "a calculated one from the Alexandria database", "before_relaxation": {"space_group": "C2/m", "cell": {"a": 6.27, "b": 9.908, "c": 7.111, "beta": 105.27}, "sites": [["Ta", "4g", 0, 0.1333, 0], ["Cl", "4i", 0.2424, 0, 0.2536], ["Cl", "8j", 0.2338, 0.3306, 0.1957]]}}, "notes_on_the_results": {"notes": ["Relaxed TaCl₃: space group C2/m, 8 atoms in the primitive cell, 22.38 Å³ per atom, 5.33 g/cm³", "Neighbours: Ta has 6 Cl (2 at 2.41, 2 at 2.45 and 2 at 2.59 Å) and 1 Ta at 2.64 Å [TaCl₆ octahedron, angles 82 to 114°]. Cl1 has 2 Ta at 2.41 Å (66° apart). Cl2 has 2 Ta at 2.45 and 2.59 Å (98° apart).", "The strongest bonds, judged by their lengths, form layers, and the shortest contact between those is Cl–Cl at 3.36 Å.", "DFT ends in this structure both from the starting structure and from a learned potential's guess.", "Formation energy: −1.259 eV per atom, from bcc Ta (space group Im-3m) and Cl₂ molecules.", "Magnetism: no moments. No lower state came from starting with parallel or opposed spins.", "Band gap (revPBE+D3): 0.23 eV, indirect, from the zone-boundary point k = (0, 1, 0) to a point near k = (0.73, 0, −0.36). The least direct gap is 0.36 eV, at the zone-boundary point k = (0, 1, 0). Here k is in the reciprocal axes of the conventional cell."]}, "run_times": {"this_calculation": ["The learned potential PET-MAD, first guess at the structure, which DFT may not use (8 atoms): 10 s on 4 vCPUs (AMD EPYC).", "revPBE+D3 single point, 7 runs (8 atoms): from 5 s to 15 s (both of those: 240 k-points) on 4 vCPUs (AMD EPYC), summing to 73 s.", "revPBE+D3 relaxation, 3 runs (8 atoms): from 5 s (60 k-points, 5 steps) to 15 s (100 k-points, 8 steps) on 4 vCPUs (AMD EPYC), summing to 29 s.", "revPBE+D3 relaxation (8 atoms, 216 k-points, 2 steps): 14 s on 16 vCPUs (Intel Xeon).", "revPBE+D3 single point with band energies, 3 runs (8 atoms, 150 k-points): from 8 s (bands at 24 k-points) to 31 s (bands at 210 k-points) on 4 vCPUs (AMD EPYC), summing to 48 s.", "s-dftd3, D3 dispersion energies at several volumes (8 atoms): 1 s on 4 vCPUs (AMD EPYC).", "Together these used 14 vCPU-minutes."]}}